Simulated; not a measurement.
{"formula": "CaPtAl4", "space_group": "Pmma", "property": "plasma frequency and Fermi velocity", "method": {"name": "r²SCAN", "program": "The DFT code and BoltzTraP2 26.3.1", "known_error": "In our tests on 28 metals, its plasma frequencies missed the measured ones by 13% in the median and were mostly too high, most of all in the magnets Fe and FeSn, at 1.7 and 2.6 times the measured."}, "notes": ["BoltzTraP2 interpolated the bands from 168 irreducible k-points. The sums over the Fermi surface are at 300 K, without spin–orbit coupling. The plasma frequency is Drude's, unscreened. All electrons are taken to have one mean free path λ, which isn't calculated. Correlations that make electrons heavier are left out."], "structure": {"cell": {"a": 7.83, "b": 4.103, "c": 6.979}, "sites": [["Ca", "2e", 0.25, 0, 0.3842], ["Pt", "2e", 0.25, 0, 0.8027], ["Al", "2a", 0, 0, 0], ["Al", "2f", 0.25, 0.5, 0.0531], ["Al", "4j", 0.0614, 0.5, 0.6967]], "relaxed_in": "r²SCAN", "starting_structure": "a calculated one from the Alexandria database"}, "values": {"plasma_frequency_eV": 3.13, "rms_fermi_velocity_1e5_m_per_s": 5.85, "resistivity_times_mean_free_path_1e-16_ohm_m2": 32.9, "lowest_plasma_frequency_eV": 2.92, "highest_plasma_frequency_eV": 3.37, "resistivity_times_mean_free_path_along_best_axis_1e-16_ohm_m2": 29.7, "resistivity_times_mean_free_path_along_worst_axis_1e-16_ohm_m2": 35.5}, "ground_state": {"method": "r²SCAN", "program": "dft", "energy_above_hull_meV_per_atom": 88, "magnetic_order": "none"}, "notes_on_the_results": {"notes": ["The plasma frequency is 3.37 eV along b, 3.09 along a and 2.92 along c, with a root mean square of 3.13. On their own k-mesh, these sums have 0.20 states per eV and atom at the Fermi level.", "The resistivity times λ is 29.7 × 10⁻¹⁶ Ω m² along b, 34.1 along a and 35.5 along c, with a harmonic mean of 32.9."]}, "run_times": {"this_property": ["r²SCAN single point with band energies, 3 runs (12 atoms, 224 k-points): from 9 s (bands at 168 k-points) to 13 s (bands at 320 k-points) on 16 vCPUs (Intel Xeon), summing to 34 s.", "BoltzTraP2, band interpolation and Boltzmann transport, 2 runs (12 atoms, 7 bands): 7 s (69 irreducible k-points) and 8 s (168 irreducible k-points) on 4 vCPUs (Intel Xeon).", "Together these used 10 vCPU-minutes."]}}